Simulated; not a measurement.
{"formula": "RbCdP", "space_group": "P-6m2", "property": "refractive index and optical absorption", "method": {"name": "r²SCAN+rVV10 by independent particles, moved to HSE06's gap, without excitons, local fields, phonons or spin–orbit coupling", "program": "dft", "known_error": "In our tests on 54 crystals with direct gaps over 1.2 eV, it missed the refractive index measured below the gap by 3% on average, while Abbe numbers were about a quarter too high, and absorption near the edge was often only half the measured."}, "caution": "Some of these results are doubtful; see the notes after them.", "values": {"refractive_index_at_long_wavelengths": 2.79, "electronic_permittivity": 7.8, "refractive_index_at_589_nm": 2.87, "refractive_index_at_589_nm_by_polarisation": {"across c": 3.12, "along c": 2.35}, "birefringence_at_long_wavelengths": 0.881, "birefringence_at_589_nm": 0.77, "abbe_number": null, "onset_of_direct_absorption_at_1_per_μm_eV": 1.02, "onset_above_band_gap_eV": 0.12, "onset_of_direct_absorption_at_10_per_μm_eV": 1.85, "direct_absorption_at_589_nm_per_μm": 12, "efficiency_of_an_ideal_solar_cell_0.5_μm_thick_by_direct_absorption_percent": 26.1}, "structure": {"cell": {"a": 4.389, "c": 5.318}, "sites": [["Rb", "1a", 0, 0, 0], ["Cd", "1d", "1/3", "2/3", 0.5], ["P", "1f", "2/3", "1/3", 0.5]], "relaxed_in": "r²SCAN+rVV10", "starting_structure": "a calculated one from the Alexandria database"}, "ground_state": {"method": "r²SCAN+rVV10", "program": "dft", "energy_above_hull_meV_per_atom": 22, "magnetic_order": "none"}, "notes_on_the_results": {"notes": ["Every transition is moved up by 0.37 eV, which makes the least direct gap 1.00 eV, as in HSE06. The band gap in HSE06 is 0.89 eV, and without phonons nothing is absorbed between the two.", "The transition across r²SCAN+rVV10's least direct gap, at Γ, is allowed: its Kane energy 2|p|²/m is 7.30 eV, as a mean over polarisations (11 across c and 0.00 along c). That is summed over the 2 transitions within about 0.03 eV of the lowest.", "Some polarisation reaches 1 per μm at 1.01 eV, and at 2.41 eV all of them do, a spread of 1.40 eV. By axis, it is first reached at 1.01 eV across c and 2.41 eV along c.", "Up to 8 eV, the mean ε₂, smoothed by 0.1 eV, has peaks of 3.4 at 2.0 eV, 9.1 at 3.7 eV, 9.1 at 4.5 eV and 7.0 at 5.3 eV.", "Light of 589 nm lies above the direct gap, so the index there is the real part of a complex one, which we haven't tested and which can change fast with the wavelength. The mean index rises by 0.3146 from 656 to 486 nm, for an Abbe number of 6.0, which doesn't count, since the crystal absorbs at or near those wavelengths.", "Sunlight (AM1.5G) offers 52.1 mA/cm² above the band gap of 0.89 eV, of which a film 500 nm thick on a mirror, with no reflection at its front, absorbs 47.0 by direct transitions. With only the radiative loss of a perfect absorber with that gap, a film's efficiency would be 26.1%.", "The onsets share the error of HSE06's gap. In our tests on 27 semiconductors to which it gave under 1 eV, HSE06 missed the measured gap by 0.2 eV on average.", "The remaining notes are on the crystal's structure and ground state.", "The crystal lies 22 meV per atom above another structure of this formula, one from Alexandria in space group P4/nmm.", "At its size, the gap in r²SCAN+rVV10 is typically 20 to 40% too narrow, by our tests, and can be under half the real one."]}, "run_times": {"this_property": ["HSE06 single point with band energies (3 atoms, 180 k-points, bands at 1 k-point): 16 s on 16 vCPUs (Intel Xeon).", "r²SCAN+rVV10 single point with independent-particle optics (3 atoms, 448 k-points, 34 bands, k·p interpolation between the k-points): 51 s on 4 vCPUs (Intel Xeon).", "r²SCAN+rVV10 single point with independent-particle optics (3 atoms, 448 k-points, 1 k-point for the optics, 6 empty bands): 25 s on 4 vCPUs (Intel Xeon).", "Together these used 9.3 vCPU-minutes."]}}